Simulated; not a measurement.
{"formula": "Ba6N3I2Cl", "space_group": "P-3m1", "property": "Bader charges", "method": {"name": "r²SCAN+rVV10, with Bader's analysis of the density", "program": "our DFT code", "known_error": "In our tests on over 100 crystals, our DFT code's and VASP's mean charges of an element differed by 0.01 e in the median, and by about 0.3 e at most, in perchlorates, where our DFT code's match a calculation with all the electrons."}, "notes": ["A Bader charge is not an oxidation state: in a salt it's usually smaller, and in an alloy it also counts how the atoms share the space.", "Our own script averages the atoms' charges, and gives any maximum of the density on a bond between two like atoms of a non-metal or metalloid to those atoms.", "The values leave out spin–orbit coupling.", "The remaining notes are on the crystal's structure and ground state.", "The gap in r²SCAN+rVV10 is typically 20 to 30% too narrow, by our tests."], "values": {"mean_charges_e": {"Ba": 1.34, "N": -1.86, "I": -0.79, "Cl": -0.85}, "mean_basin_volumes_Å3": {"Ba": 27.9, "N": 22.1, "I": 45.8, "Cl": 33.6}}, "structure": {"cell": {"a": 4.145, "c": 24.129}, "sites": [["Ba", "2c", 0, 0, 0.2849], ["Ba", "2d", "1/3", "2/3", 0.0601], ["Ba", "2d", "1/3", "2/3", 0.5948], ["N", "1a", 0, 0, 0], ["N", "2d", "1/3", "2/3", 0.3452], ["I", "2d", "1/3", "2/3", 0.8275], ["Cl", "1b", 0, 0, 0.5]], "relaxed_in": "r²SCAN+rVV10", "starting_structure": "a calculated one, made by putting other elements into a structure from the Materials Project or the Crystallography Open Database and relaxing it with the learned potential PET-OMat"}, "ground_state": {"method": "r²SCAN+rVV10", "program": "our DFT code", "energy_above_hull_meV_per_atom": 2, "magnetic_order": "none"}, "run_times": {"this_property": ["Our DFT code, r²SCAN+rVV10 single point with Bader charges (12 atoms, 144 k-points): 37 s on 4 vCPUs (Intel Xeon)."]}}